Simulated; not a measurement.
{"material": "amorphous SiO₂/largely crystalline HfO₂ with an oxide layer of Pr", "family": "dipole layers between amorphous silica and largely crystalline hafnia", "design": {"dopant": "Pr", "codopant": null, "share": 50}, "added_cations_1e14_per_cm2": {"Pr": 7.26}, "method": "Learned potentials made this structure. NEP89 quenched the two films, and PET-MAD relaxed them, and then, with every mass set to 25 u, melted the middle of the stack at 5000 K, held it at 3200 K for 4.5 ps, cooled it to 1400 K in 9 ps and then to 100 K, and relaxed it. r²SCAN in our DFT code at 500 eV (PAW, Γ point, dipole correction) then relaxed it for up to 12 steps, towards 0.12 eV/Å. Atoms tagged 0 stayed where the potentials put them, and those tagged 2 moved as one body. The undoped stacks' and crystalline oxides' values were calculated beforehand in our DFT code, with the same PAW files. A threshold shift is the vacuum step of a blank, which is the same stack with a layer of HfO₂, less this stack's. The learned potential is poor for open 4f shells, so it melted La in place of Pr, and only the DFT relaxation tells the two apart. There Pr is trivalent, with its 4f electrons held in the core, so their levels are left out of the gap.", "check_against_measurements": "This method missed its check: for six elements, differences between mean shifts were 0.32 V off, where 0.25 was allowed and predicting no change gives 0.44. That supports a large change's direction, and not its size. The other quantities are unchecked. No measured shift was compared for Pr.", "limits": "There is no silicon channel, gate metal or fixed charge, and the layer was put at the interface by hand. The potentials have no explicit long-range electrostatics. PET-MAD's energies favour large dipoles more than r²SCAN's do, so it probably exaggerates differences between layers. The slab's free faces can set its gap. The melt's height is fixed by an assumed volume for each oxide, which the added thickness mostly repeats.", "note": "This is one small glass. Its step scatters from glass to glass by 0.6 to 1.2 V, depending on the layer, so only the mean of many is a prediction. A state's shares are as our DFT code divides it among the atoms, and another division would give other shares.", "caution": "Some of these results are doubtful; see the notes after them.", "zero_of_the_shifts": "The blank only adds HfO₂ to HfO₂, which should shift nothing, yet its vacuum step lies 0.26 ± 0.05 V from that of the stack with no layer, for an unknown cause. So the zero of these shifts is unsure by about that much, and those from the blank were mostly more negative than the measured ones.", "threshold_shift_of_all_cells_V": {"mean": -0.682, "standard_error": 0.071, "cells": 128, "mean_from_the_stack_with_no_layer": -0.417}, "r2SCAN": {"vacuum_step_hafnia_less_silica_eV": -0.837, "slab_gap_eV": 4.161, "highest_filled_state_shares": {"O": 0.93, "Si": 0.03, "Hf": 0.0, "Pr": 0.04}, "lowest_empty_state_shares": {"O": 0.42, "Si": 0.01, "Hf": 0.4, "Pr": 0.17}, "threshold_shift_V": -0.552, "largest_force_left_eV_per_angstrom": 0.105, "dopants": {"Pr": {"effective_coordination_number": 5.39, "oxygen_bond_angstrom": 2.404, "share_of_its_oxygens_on_Si": 0.67, "share_of_its_oxygens_on_Hf": 0.33}}, "Si_O_Si_bridges": 38, "oxygens_on_one_Si": 20, "O_O_bonds": 0}, "structure_from_the_learned_potentials": {"cell_angstrom": [10.5, 10.5, 29.0], "elements": "O O O Si O O Si Si O O O O O O Si O O Si Si O O O Si O O Si Si Si Si O O O Si Si O O O O O O O O O Si O Si O O O O O O Si Si Si O Si O Si O Si O O Si O Si Si O O O O O O O Hf O O O Hf O O O Hf O O O O Hf Hf Hf O Hf Hf Hf O Hf Hf O Hf O Hf Hf O O O Hf Hf O O O O O Hf O O O Hf O O O Hf Hf O Hf O Hf Hf O O O O O O O O O Hf O O O O O O O O O O Pr Pr O Pr Pr O O Pr O Pr O O O Pr Pr O O", "tags": "00101011101100111000011000001111010101111000110011001100011111110000110021212221121112122211212111211121221221111212221222212111111222112222121211111111111111111111", "positions_angstrom": [[1.993, 1.491, 8.611], [4.124, 2.274, 7.214], [1.639, 10.259, 11.47], [9.264, 4.665, 5.69], [9.838, 4.926, 11.48], [5.684, 2.677, 5.183], [4.641, 9.851, 9.251], [4.496, 4.047, 10.69], [6.8, 4.628, 9.09], [8.797, 4.752, 7.244], [9.28, 3.952, 14.121], [0.561, 5.66, 9.277], [2.145, 7.383, 7.674], [10.11, 0.345, 8.366], [6.443, 5.244, 13.511], [1.678, 7.028, 17.634], [3.54, 3.462, 9.488], [0.971, 0.713, 7.604], [4.201, 2.12, 5.608], [4.209, 0.537, 5.246], [8.827, 8.846, 5.699], [4.79, 0.896, 9.784], [8.55, 0.17, 8.939], [0.707, 1.694, 6.321], [6.186, 9.282, 5.679], [2.077, 8.446, 6.441], [9.853, 7.606, 6.009], [4.667, 9.713, 6.067], [6.188, 1.498, 10.415], [2.513, 7.73, 11.962], [7.165, 8.57, 12.314], [7.752, 6.776, 10.33], [0.854, 7.152, 8.639], [6.737, 5.57, 10.477], [7.365, 2.613, 7.313], [0.905, 3.215, 10.342], [4.688, 10.034, 7.655], [3.304, 9.147, 9.766], [7.004, 4.95, 11.992], [0.873, 8.158, 9.936], [6.538, 0.474, 11.625], [10.065, 7.369, 7.636], [2.804, 2.816, 5.035], [7.881, 3.848, 8.231], [7.562, 1.392, 9.504], [9.902, 9.675, 15.201], [1.689, 9.894, 7.046], [1.978, 3.761, 7.312], [8.48, 9.658, 10.253], [5.916, 9.079, 9.901], [3.549, 8.567, 5.766], [7.71, 10.076, 7.703], [2.121, 8.851, 10.876], [10.353, 4.354, 10.003], [2.926, 2.761, 8.181], [8.186, 3.61, 5.016], [1.425, 3.113, 5.927], [3.036, 5.508, 15.792], [10.261, 4.566, 13.042], [7.441, 6.415, 14.136], [6.995, 9.502, 11.05], [0.62, 0.272, 15.206], [5.724, 2.958, 10.847], [2.991, 6.883, 16.658], [9.304, 6.249, 5.273], [7.235, 2.443, 5.691], [7.643, 9.903, 6.092], [7.726, 0.898, 5.4], [9.11, 3.58, 9.307], [3.565, 3.948, 11.989], [0.268, 4.088, 5.356], [0.856, 7.983, 5.458], [8.303, 4.844, 23.931], [9.496, 8.355, 20.241], [1.759, 3.091, 23.555], [9.468, 1.329, 20.377], [8.301, 1.345, 23.927], [0.287, 10.092, 22.17], [9.674, 8.342, 22.456], [6.956, 1.265, 20.245], [5.177, 10.296, 14.919], [0.285, 3.094, 22.168], [5.688, 8.223, 18.467], [1.124, 3.643, 13.151], [1.525, 10.215, 18.127], [3.01, 10.099, 21.972], [4.25, 8.282, 20.219], [1.76, 10.092, 23.557], [1.76, 6.591, 23.551], [7.01, 6.592, 23.559], [4.197, 10.107, 18.221], [2.793, 3.186, 19.793], [4.426, 8.344, 22.453], [2.899, 10.07, 19.796], [3.054, 8.344, 23.923], [8.086, 10.105, 19.884], [8.193, 6.736, 19.812], [6.488, 3.333, 18.858], [7.006, 3.092, 23.556], [1.712, 8.317, 19.9], [8.053, 2.972, 19.888], [0.259, 1.288, 18.801], [0.611, 1.343, 23.983], [10.189, 8.563, 16.402], [3.054, 4.842, 23.921], [9.673, 1.342, 22.456], [0.243, 8.44, 18.434], [5.862, 8.346, 23.984], [5.536, 3.091, 22.165], [6.964, 8.428, 20.08], [6.73, 10.222, 18.283], [9.617, 6.618, 18.307], [5.507, 1.544, 18.784], [3.012, 6.594, 21.967], [1.306, 2.945, 18.148], [5.538, 6.594, 22.169], [4.421, 1.342, 22.456], [0.613, 4.845, 23.981], [6.328, 8.442, 16.483], [8.261, 10.093, 21.972], [7.009, 10.092, 23.555], [9.672, 4.843, 22.456], [8.304, 8.342, 23.929], [6.691, 10.472, 16.224], [0.613, 8.34, 23.982], [2.956, 6.598, 19.771], [0.009, 4.632, 18.429], [8.51, 0.018, 15.466], [6.773, 6.517, 18.508], [1.702, 1.329, 20.15], [9.112, 4.822, 20.176], [8.26, 6.592, 21.973], [0.288, 6.592, 22.162], [5.861, 4.842, 23.98], [9.671, 8.683, 13.931], [1.578, 5.006, 19.657], [4.425, 4.842, 22.451], [5.86, 1.342, 23.982], [3.007, 3.088, 21.968], [3.052, 1.344, 23.931], [4.01, 4.882, 20.325], [8.258, 3.096, 21.971], [4.088, 6.883, 17.943], [5.54, 10.093, 22.163], [5.062, 5.551, 10.473], [6.161, 4.032, 14.5], [9.349, 2.876, 18.322], [5.646, 8.168, 14.197], [4.568, 3.59, 16.077], [3.934, 2.807, 18.261], [9.283, 6.474, 15.56], [2.711, 5.838, 13.258], [9.504, 10.164, 18.421], [4.18, 1.31, 20.348], [9.32, 7.554, 11.896], [0.004, 4.769, 16.479], [3.018, 10.497, 16.067], [3.291, 8.08, 15.595], [5.823, 1.673, 16.75], [2.778, 2.222, 15.364], [0.521, 2.738, 15.402], [2.152, 2.013, 11.578], [0.171, 6.097, 13.519], [5.003, 6.089, 13.402]]}, "structure_after_r2SCAN": {"cell_angstrom": [10.5, 10.5, 29.0], "elements": "O O O Si O O Si Si O O O O O O Si O O Si Si O O O Si O O Si Si Si Si O O O Si Si O O O O O O O O O Si O Si O O O O O O Si Si Si O Si O Si O Si O O Si O Si Si O O O O O O O Hf O O O Hf O O O Hf O O O O Hf Hf Hf O Hf Hf Hf O Hf Hf O Hf O Hf Hf O O O Hf Hf O O O O O Hf O O O Hf O O O Hf Hf O Hf O Hf Hf O O O O O O O O O Hf O O O O O O O O O O Pr Pr O Pr Pr O O Pr O Pr O O O Pr Pr O O", "tags": "00101011101100111000011000001111010101111000110011001100011111110000110021212221121112122211212111211121221221111212221222212111111222112222121211111111111111111111", "positions_angstrom": [[1.993, 1.491, 8.611], [4.124, 2.274, 7.214], [1.734, 10.252, 11.477], [9.264, 4.665, 5.69], [9.888, 4.967, 11.39], [5.684, 2.677, 5.183], [4.644, 9.85, 9.246], [4.55, 4.016, 10.664], [6.75, 4.637, 8.994], [8.797, 4.752, 7.244], [9.344, 3.752, 13.883], [0.583, 5.643, 9.219], [2.145, 7.383, 7.674], [10.11, 0.345, 8.366], [6.575, 5.102, 13.358], [1.86, 7.01, 17.269], [3.572, 3.448, 9.477], [0.971, 0.713, 7.604], [4.201, 2.12, 5.608], [4.209, 0.537, 5.246], [8.827, 8.846, 5.699], [4.802, 0.882, 9.81], [8.563, 0.156, 8.932], [0.707, 1.694, 6.321], [6.186, 9.282, 5.679], [2.077, 8.446, 6.441], [9.853, 7.606, 6.009], [4.667, 9.713, 6.067], [6.224, 1.47, 10.418], [2.616, 7.713, 11.909], [7.199, 8.487, 12.23], [7.708, 6.822, 10.142], [0.854, 7.152, 8.639], [6.734, 5.6, 10.355], [7.365, 2.613, 7.313], [0.928, 3.197, 10.276], [4.688, 10.034, 7.655], [3.299, 9.13, 9.709], [7.126, 4.958, 11.818], [0.875, 8.133, 9.963], [6.588, 0.428, 11.606], [10.065, 7.369, 7.636], [2.804, 2.816, 5.035], [7.881, 3.848, 8.231], [7.591, 1.376, 9.5], [10.017, 9.68, 14.893], [1.689, 9.894, 7.046], [1.978, 3.761, 7.312], [8.508, 9.618, 10.22], [5.916, 9.064, 9.878], [3.549, 8.567, 5.766], [7.71, 10.076, 7.703], [2.169, 8.843, 10.865], [10.385, 4.331, 9.944], [2.926, 2.761, 8.181], [8.186, 3.61, 5.016], [1.425, 3.113, 5.927], [3.196, 5.365, 15.566], [10.309, 4.563, 12.935], [7.525, 6.292, 14.017], [7.023, 9.461, 11.002], [0.765, 0.227, 14.862], [5.786, 2.944, 10.816], [3.18, 6.787, 16.344], [9.304, 6.249, 5.273], [7.235, 2.443, 5.691], [7.643, 9.903, 6.092], [7.726, 0.898, 5.4], [9.089, 3.585, 9.313], [3.649, 3.891, 11.979], [0.268, 4.088, 5.356], [0.856, 7.983, 5.458], [8.564, 4.837, 23.543], [9.744, 8.342, 19.87], [2.02, 3.084, 23.167], [9.734, 1.337, 20.0], [8.562, 1.338, 23.539], [0.549, 10.085, 21.782], [9.935, 8.334, 22.068], [7.221, 1.277, 19.854], [5.264, 10.21, 14.596], [0.547, 3.086, 21.78], [5.93, 8.24, 18.102], [1.235, 3.74, 13.048], [1.769, 10.2, 17.75], [3.272, 10.092, 21.584], [4.519, 8.283, 19.845], [2.021, 10.085, 23.169], [2.021, 6.584, 23.163], [7.272, 6.585, 23.171], [4.413, 10.023, 17.769], [3.056, 3.194, 19.388], [4.687, 8.337, 22.066], [3.178, 10.061, 19.385], [3.315, 8.337, 23.535], [8.319, 10.115, 19.496], [8.427, 6.73, 19.438], [6.762, 3.363, 18.511], [7.268, 3.084, 23.168], [1.98, 8.315, 19.529], [8.334, 2.97, 19.504], [0.526, 1.278, 18.442], [0.872, 1.336, 23.595], [10.343, 8.586, 16.098], [3.315, 4.834, 23.534], [9.935, 1.335, 22.068], [0.48, 8.438, 18.1], [6.124, 8.339, 23.596], [5.797, 3.084, 21.778], [7.216, 8.434, 19.699], [6.956, 10.234, 17.895], [9.836, 6.618, 17.94], [5.784, 1.61, 18.386], [3.273, 6.587, 21.58], [1.555, 2.944, 17.751], [5.799, 6.587, 21.781], [4.682, 1.334, 22.068], [0.874, 4.838, 23.593], [6.602, 8.418, 16.123], [8.523, 10.085, 21.584], [7.27, 10.085, 23.168], [9.933, 4.836, 22.068], [8.565, 8.335, 23.541], [6.831, 10.468, 15.821], [0.874, 8.332, 23.594], [3.215, 6.586, 19.422], [0.262, 4.631, 18.052], [8.688, 0.103, 15.173], [7.019, 6.528, 18.125], [1.979, 1.331, 19.761], [9.382, 4.815, 19.791], [8.521, 6.585, 21.585], [0.549, 6.584, 21.774], [6.123, 4.835, 23.592], [9.712, 8.668, 13.672], [1.854, 5.003, 19.263], [4.686, 4.835, 22.064], [6.121, 1.334, 23.594], [3.268, 3.081, 21.581], [3.314, 1.337, 23.544], [4.281, 4.875, 19.945], [8.519, 3.089, 21.584], [4.303, 6.885, 17.58], [5.801, 10.086, 21.775], [5.062, 5.54, 10.441], [6.392, 3.777, 14.198], [9.611, 2.85, 17.916], [5.726, 7.993, 14.01], [4.61, 3.379, 15.54], [4.194, 2.844, 17.856], [9.359, 6.543, 15.407], [2.766, 5.803, 13.16], [9.76, 10.169, 18.078], [4.454, 1.291, 19.933], [9.338, 7.467, 11.724], [0.183, 4.783, 16.127], [3.107, 10.347, 15.638], [3.428, 7.91, 15.182], [6.029, 1.677, 16.362], [2.863, 2.048, 14.809], [0.559, 2.666, 15.154], [2.19, 2.021, 11.621], [0.173, 6.089, 13.434], [5.093, 5.871, 13.343]]}, "notes_on_the_results": {"known_limit": "Where our DFT code holds a lanthanide's 4f shell in the core, it uses pslibrary's PAW files with an added f projector. That projector was set by agreement with VASP, so a repeat in VASP isn't wholly independent. "}, "run_times": ["melt and quench of 2 cells with the learned potential PET-MAD, 64 runs (164 atoms): 1,977 to 4,476 s each on 4 vCPUs (AMD EPYC, Intel Xeon).", "r²SCAN relaxation in our DFT code, 128 runs (164 atoms): 141 to 1,120 s each on 16 vCPUs (AMD EPYC, Intel Xeon).", "HSE06 single point in our DFT code, 4 runs (164 atoms): 504 to 854 s each on 16 vCPUs (AMD EPYC, Intel Xeon)."]}